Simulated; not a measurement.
{"formula": "Zr2SeS3", "space_group": "C2/m", "property": "point defect", "of": {"defect": "interstitial Se"}, "method": {"name": "DD-RSH-CAM supercell at one k-point, with the atoms held where r²SCAN+rVV10 left them after a search in PBEsol, and corrected for its size", "program": "VASP 6.6.1, with our DFT code for the band gap and the permittivities, and pydefect 0.10.1 for the correction"}, "notes": ["Charges from 0 to −2 were calculated, in a supercell of 48 atoms whose images lie 9.8 Å apart. There, at one mean-value k-point, away from Γ, VASP relaxed twelve defect structures with PBEsol, and then, with r²SCAN+rVV10, the best at each charge that the defect held. A relaxation stops, often at its first step in the second functional, once it is predicted to gain under 4 meV more in the first or 8 meV in the second, and that gain is counted. One that runs out of steps may have up to 50 meV left. The size correction (after Kumagai and Oba) uses a static permittivity of 5 to 46 by axis.", "VASP then ran DD-RSH-CAM on three of the defect's structures and on the perfect cell, with the atoms held. Those are the states that were stable in r²SCAN or might become so, and the hybrid hasn't tested any other charge. The valence-band top is the perfect cell's highest level, moved by r²SCAN's step from its k-point to the true top, and the gap of 1.5 eV is DD-RSH-CAM's by our DFT code. DD-RSH-CAM's share of exact exchange falls from 100% at short range to 12% at long range, which is the inverse of the crystal's electronic permittivity, and is half way between at 0.4 Å. Where a band edge is made of d levels whose shell isn't full, DD-RSH-CAM's gap can be far too wide: by 1 to 3 eV in the monoxides from MnO to NiO (Liu et al., 2020, J. Phys.: Condens. Matter 32, 015502). In our tests it is 0.7 eV too wide in TiO₂, whose shell is empty, and in LiCoO₂, whose cobalt has no moment, it is 6.5 eV where HSE06 gives 4.2.", "Only its likeliest places were calculated, so a lower one may have been missed. Only the nearest neighbours are listed, so longer bonds may be left out."], "caution": "Some of these results are doubtful; see the notes after them.", "values": {"host_band_gap_eV": 1.5, "stable_charges": [0, -2], "further_charges_may_be_stable": true, "transition_levels": [{"charges": "0/-2", "above_valence_band_eV": 1.34, "below_conduction_band_eV": 0.16}]}, "structure": {"cell": {"a": 16.075, "b": 3.707, "c": 12.832, "beta": 130.54}, "sites": [["Zr", "4i", 0.2457, 0, 0.1206], ["Zr", "4i", 0.2528, 0, 0.626], ["Se", "4i", 0.1209, 0, 0.6865], ["S", "4i", 0.1314, 0, 0.1949], ["S", "4i", 0.3677, 0, 0.0549], ["S", "4i", 0.3662, 0, 0.5518]], "relaxed_in": "r²SCAN+rVV10", "starting_structure": "a calculated one from the Alexandria database"}, "ground_state": {"method": "r²SCAN+rVV10", "program": "our DFT code", "energy_above_hull_meV_per_atom": 10, "magnetic_order": "none"}, "notes_on_the_results": {"notes": ["As the Fermi level rises through the gap, the defect's charge goes from 0 to −2. (0/−2) lies 1.34 eV above the valence-band top and 0.16 eV below the conduction-band bottom. It takes more than one electron at once (negative U), and there the charge −1 lies 0.46 eV higher. No positive state was found to be stable in the gap.", "Counting from the valence-band top, the study from r²SCAN+rVV10's energies, in HSE06's gap of 1.3 eV, has (0/−2) at 1.14 eV. That puts (0/−2) 0.20 eV below HSE06's conduction-band bottom.", "At a charge of −2, it has 3 Zr at 2.68 Å and 3 S at 2.75 Å. At a charge of 0, it has 1 S at 2.21 Å and 1 Se at 2.85 Å, and one S atom has moved 1.3 Å away from it.", "No run was made at a positive charge, since the search stops where PBEsol shows no level of the defect's own for more holes, so such a state isn't ruled out. That near the conduction-band bottom, and at so high a charge, (0/−2) may not lie in the gap at all, given the error of the correction for the cell's size.", "The remaining notes are on the crystal's structure and ground state.", "At its size, the gap in r²SCAN+rVV10 is typically 20 to 40% too narrow, by our tests, and can be under half the real one."], "on_the_method": {"known_error": "This sort of defect wasn't checked systematically, but donors' levels deeper than 0.1 eV were 0.4 eV from measured ones on average, and anion vacancies' 0.2 eV."}}, "run_times": {"this_property": ["Our DFT code, r²SCAN DFPT permittivity and Born charges with their ground state (12 atoms, 80 k-points, 320-point k-mesh for the density and further k-points of its own for the field's response): 96 s on 16 vCPUs (AMD EPYC).", "Our DFT code, RPA@r²SCAN dielectric matrix at one q-point with its ground state (12 atoms, 3 k-points, 1,212 empty bands, 150 eV screening cutoff): 21 s on 16 vCPUs (AMD EPYC).", "Our DFT code, DD-RSH-CAM single point (12 atoms, 60 k-points): 1.8 min on 16 vCPUs (AMD EPYC).", "Our DFT code, DD-RSH-CAM's screened stand-in single point with band energies (12 atoms, 60 k-points, bands at 4 k-points): 3.5 min on 16 vCPUs (AMD EPYC).", "Our DFT code, r²SCAN single point, 2 runs (12 atoms): 14 s (36 k-points) and 24 s (135 k-points) on 4 vCPUs (AMD EPYC).", "Our DFT code, r²SCAN single point with band energies, 2 runs (12 atoms, 80 k-points): 9 s (bands at 69 k-points) and 15 s (bands at 157 k-points) on 16 vCPUs (AMD EPYC).", "Our DFT code, HSE06 single point with band energies (12 atoms, 60 k-points, bands at 4 k-points): 2.8 min on 16 vCPUs (AMD EPYC).", "Our DFT code, r²SCAN single point with band energies (12 atoms, 81 k-points, bands at 4 k-points): 12 s on 4 vCPUs (AMD EPYC).", "Our DFT code, r²SCAN DFPT Γ-point phonons, permittivity and Born charges with their ground state (12 atoms, 80 k-points, 320-point k-mesh for the density and further k-points of its own for the field's response): 2.5 min on 16 vCPUs (AMD EPYC).", "pydefect, finite-size charge corrections, 8 runs: 2 to 5 s each on 4 vCPUs (AMD EPYC), summing to 23 s.", "Its runs, timed or not, include those on the perfect crystal, and the semilocal search for the defect's structures."]}}